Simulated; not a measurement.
{"formula": "Gd3RuO7", "space_group": "Cmcm", "property": "surface energy and band edges", "of": {"face": "(1 1 0)", "terminations": ["half a plane of O, with O at 0.17 Å and O at 0.47 Å beneath it as cut", "half a plane of O, with O at 1.38 Å beneath it as cut"]}, "method": {"name": "r²SCAN on a slab, with HSE06 for the band edges that are marked so", "program": "dft"}, "notes": ["The cut leaves half of one plane on each side, and a face that ends in a whole plane can have very different values.", "The cut breaks 16.7 Gd–O (2.23 to 2.66 Å) and 2.1 Ru–O (1.94 Å) bonds per nm², for the two new faces together.", "The slab's two sides differ, so its energy and stress are their means, and any pair of numbers is in the order of the terminations.", "The slab is bare and stoichiometric. A learned potential (PET-OMat, with Tb for Gd) chose its cut and starting positions, from which r²SCAN relaxed it, with its middle held.", "The remaining notes are on the crystal's structure and ground state.", "r²SCAN can choose the wrong magnetic order, or give one to a crystal that really has none."], "caution": "Some of these results are doubtful; see the notes after them.", "values": {"mean_surface_energy_J_per_m2": null, "ionisation_energy_eV": null, "electron_affinity_eV": null}, "structure": {"cell": {"a": 10.631, "b": 7.301, "c": 7.422}, "sites": [["Gd", "4a", 0, 0, 0], ["Gd", "8g", 0.2235, 0.3006, 0.25], ["Ru", "4b", 0, 0.5, 0], ["O", "4c", 0, 0.4148, 0.25], ["O", "8g", 0.1322, 0.0249, 0.25], ["O", "16h", 0.1269, 0.3123, 0.5387]], "relaxed_in": "r²SCAN", "starting_structure": "a calculated one from the Materials Project", "slab": {"atoms": 132, "thickness_A": 18.1, "surface_cell": {"a": 7.42, "b": 12.9, "gamma": 90.0}}}, "ground_state": {"method": "r²SCAN", "program": "dft", "energy_above_hull_meV_per_atom": 0, "magnetic_order": "antiferromagnetic"}, "notes_on_the_results": {"notes": ["The slab, or the cell that it's set against, may not have kept the crystal's state of spins and orbitals, since the slab has under a quarter of that cell's gap. So its figures are unreliable, and none is given as a value.", "The remaining notes are on the crystal's structure and ground state.", "Without a U, the gap in r²SCAN of a compound with moments on an open d shell can be several times too narrow.", "The ground state leaves out spin–orbit coupling, which is strong on Ru, and can change or remove the moments, and with them the order and any gap."], "on_the_method": {"known_error": "None applies, since it gives no value."}}, "run_times": {"this_property": ["The learned potential PET-OMat, first guess at the structure, which DFT may not use (44 atoms): 9 s on 4 vCPUs (AMD EPYC).", "The learned potential PET-OMat, screening and relaxations of candidate slabs, 4 runs: from 2.0 min (at most 96 atoms, 1 face) to 11 min (at most 196 atoms, 7 faces) on 16 vCPUs, summing to 24 min.", "r²SCAN single point, 15 runs (spin-polarised): from 47 s (44 atoms, 24 k-points) to 53 min (132 atoms, 6 k-points, cell with vacuum) on 16 vCPUs, summing to 4.4 h.", "r²SCAN single point, 4 runs (132 atoms, 12 k-points, spin-polarised, cell with vacuum): 21 to 29 min each on 32 vCPUs (AMD EPYC), summing to 1.8 h.", "r²SCAN relaxation in a fixed cell, 5 runs (6 k-points, spin-polarised, cell with vacuum): from 56 min (88 atoms, 10 steps) to 6.3 h (132 atoms, 10 steps) on 16 vCPUs, summing to 11 h.", "r²SCAN relaxation in a fixed cell, 3 runs (132 atoms, spin-polarised, cell with vacuum): from 1.7 h (12 k-points, 10 steps) to 2.7 h (8 k-points, 14 steps) on 32 vCPUs (AMD EPYC), summing to 6.5 h.", "r²SCAN single point with band energies, 4 runs (132 atoms, 12 k-points, spin-polarised, cell with vacuum): from 41 min (bands at 14 k-points) to 1.8 h (bands at 17 k-points) on 32 vCPUs (AMD EPYC), summing to 5.0 h.", "r²SCAN single point with band energies (44 atoms, 18 k-points, bands at 1 k-point, spin-polarised): 53 s on 16 vCPUs (AMD EPYC).", "HSE06 single point with band energies, 2 runs (44 atoms, 18 k-points, bands at 2 k-points, spin-polarised): 8.9 to 15 min each on 32 vCPUs (AMD EPYC).", "PBEsol+U single point (44 atoms, 4 k-points, spin-polarised): 50 s on 4 vCPUs (AMD EPYC).", "HSE06 single point, 5 runs (spin-polarised): from 6.6 min (44 atoms, 18 k-points) to 7.1 h (88 atoms, 6 k-points, cell with vacuum) on 32 vCPUs, summing to 21 h.", "Together these used 1370 vCPU-hours.", "These runs were for 4 cuts of its faces together."]}}